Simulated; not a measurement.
{"step": "IrF* → Ir* + F*", "covered_by": "N*, 4 in the cell, or 3.9 a nm²", "face": "Ir(111)", "about": "Part of a network of reactions for the thermal atomic layer deposition of Ir on itself. The slab was cut from the crystal at rev-vdW-DF2's lattice (a = 3.859 Å), and is 11.1 Å thick, with its lowest 67% of atoms held. In rev-vdW-DF2's tests of this slab with Cl, CO and an adatom, a finer k-mesh than the energies' moved an energy of adsorption by up to 0.02 eV (1.0%), a wider cell (where the site was the same) by 0.05 eV (2.3%), and more held layers by 0.06 eV (2.9%), where the percentages are of those energies' mean size.", "method": "Plane-wave PAW DFT in our DFT code. rev-vdW-DF2 made the structures and vibrations, from starts that learned potentials proposed, and r²SCAN+rVV10, optB88-vdW and RPBE are single points on those structures. optB88-vdW is close kin to rev-vdW-DF2, so their agreement shows little. RPBE has no dispersion, so it binds large fragments too weakly, to the slab and to each other. A star marks what is adsorbed. Energies are electronic, with no zero-point energy unless they say so. PET-MAD ran with D3 dispersion. The slab is Ir96, with its lowest 64 atoms held, in a cell of 1.03 nm² by 27.5 Å, with a dipole correction. Its k-mesh is 2×2 shifted for structures and 3×3 shifted for energies, which are extrapolated from a Gaussian smearing of 0.2 eV. Each energy had a search for lower electronic states. rev-vdW-DF2's also tested for a magnet, and the other methods have spin only where it found one. In a bond or a structure the slab's atoms are marked (s) and the layer's (l), and z is from the slab's highest atom under the layer alone. Atoms count as bonded within 1.22 times the sum of their covalent radii plus 0.1 Å, and hollows of different stacking aren't told apart. Wavenumbers are with the slab held still, so by the reduced mass the stretch of a bond to one of its atoms is too low, by up to about half where that atom is much the lighter. The layer is held still too, so the stretch of a heavy atom's bond to one of its light atoms can be several times too low. The layer's copies are spectators, and whatever the equation names is added to them. Every structure has that same count, which stay whole on the slab but are arranged anew, and its energy is taken against the layer alone, as its own search arranged it, which needn't be the lowest way. What is added can squeeze the spectators into the rest of a small cell, which can cost more than on a wide face at this coverage. Only a metal atom that is added, bare or in a complex, may bond to spectators, and not if one of its ligands is their like. Any other bond to one counts as another species, and so as another step. Whether such a layer would form, or last at a process's temperature, isn't tested here. Each reactant and product is at its lowest found, in a cell of its own with the whole layer.", "the_layer_alone_in_rev-vdW-DF2": {"copies_by_their_bonds": {"N to 3 Ir": 4}}, "search": "The learned potential PET-MAD began 18 scans and 40 guesses with the bonds half made, tried tops in 80 further arrangements of the spectators, and refined the lowest. DFT tried 3 of its lowest paths, and a lower one may exist. Moves between sites, of the spectators too, are taken to be faster than the step.", "known_errors": ["Against 15 barriers of small molecules on Ru, Rh, Ir and NiAl, derived from measurements (three are those of functionals that match molecular beams, one of them RPBE), the mean absolute error was 0.41 eV (46% of the mean size) in rev-vdW-DF2, 0.50 (55%) in r²SCAN+rVV10, 0.35 (39%) in optB88-vdW and 0.16 (18%) in RPBE. On average rev-vdW-DF2 put the 7 from the gas 0.56 eV (77%) too low, the 5 splittings on the surface 0.29 eV (31%) too low and the 3 recombinations 0.28 eV (22%) too high. In rev-vdW-DF2, 29 differences between them of over 0.2 eV (0.87 on average) were 58% off, and 86% had the right sign. So rev-vdW-DF2 missed our pass mark (0.2 eV and 25%, with differences under 50% off and 85% right in sign). RPBE met it. Trends between faces are barely tested. No measured case had a halogen, a precursor or a large ligand, or was on Mo or a silicide.", "In all 26 whole reactions that were checked against tabulated enthalpies (of metal halides, carbonyls and RuO₄), all four methods put the way from the gaseous precursor to the film too far uphill, by a mean 1.6 to 1.9 eV a molecule (47% to 57% of the mean size). Their spread doesn't show this error, and how it's shared among the steps is unknown.", "That check is of clean faces. Among spectators only two values were checked, water's binding among O on Ru and CO's barrier to burning among O on Rh (with 0.44 of a layer, against the measured 0.5), and the mean absolute error was 0.18 eV (20% of the mean size) in rev-vdW-DF2, 0.33 (37%) in r²SCAN+rVV10, 0.18 (21%) in optB88-vdW and 0.27 (30%) in RPBE. These are too few for a pass.", "A lower arrangement may exist. A fragment that is no step's reactant has seldom had such a start.", "Of 161 random states and tops on covered faces, a search twice as long from another seed found one lower by over 0.1 eV for 29 (18%), by 1.12 eV at most, and only a higher one for 25. It found one for 1 of the 2 that had none.", "In 14 random cases with no spin in the narrower cells, VASP's r²SCAN+rVV10 gave the saddles' heights over their two ends within 0.008 eV of this program's on average (1.0% of their mean size), and 0.04 eV at worst."], "outcome": "The top is a saddle that was converged on DFT's forces, with a negative curvature along its mode. DFT relaxations from its two sides gave the structures before and after it. Those could stop at 0.05 eV/Å, so either may be a shelf and no true minimum.", "top_above_the_reactants_eV": {"covered": {"rev-vdW-DF2": 1.47, "r²SCAN+rVV10": 1.49, "optB88-vdW": 1.42, "RPBE": 1.65, "range": "0.23 eV, 15% of their mean size (0.07 eV without RPBE)"}, "clean": {"rev-vdW-DF2": 1.37, "r²SCAN+rVV10": 1.42, "optB88-vdW": 1.29, "RPBE": 1.5}}, "top_above_the_products_eV": {"covered": {"rev-vdW-DF2": 0.38, "r²SCAN+rVV10": 0.32, "optB88-vdW": 0.42, "RPBE": 0.46, "range": "0.14 eV, 35% of their mean size (0.10 eV without RPBE)"}, "clean": {"rev-vdW-DF2": -0.02, "r²SCAN+rVV10": -0.02, "optB88-vdW": -0.05, "RPBE": -0.01}}, "reaction_energy_eV": {"covered": {"rev-vdW-DF2": 1.09, "r²SCAN+rVV10": 1.17, "optB88-vdW": 1.0, "RPBE": 1.19, "range": "0.19 eV, 17% of their mean size (0.17 eV without RPBE)", "signs": "agree"}, "clean": {"rev-vdW-DF2": 1.38, "r²SCAN+rVV10": 1.44, "optB88-vdW": 1.34, "RPBE": 1.51}}, "rise_of_the_top_from_the_clean_face_eV": {"rev-vdW-DF2": 0.76, "r²SCAN+rVV10": 0.78, "optB88-vdW": 0.75, "RPBE": 0.78, "range": "0.03 eV, 4% of their mean size (0.03 eV without RPBE)", "signs": "agree"}, "rates": {"about": "By transition-state theory, at kT/h over the highest in free energy of the top and the two sides, with no tunnelling, diffusion or count of equivalent paths. Where two fragments meet, a constant is per site, and is to be multiplied by both coverages. The adsorbate's atoms vibrate harmonically on a rigid slab, with imaginary modes and those under 50 cm⁻¹ raised to that, which understates the entropy of what is loosely bound. They leave out the layer's own vibrations and the entropy of its arrangements.", "°C": [200, 300, 400], "forward": {"rev-vdW-DF2_zero_point_change_to_the_top_eV": -0.02, "rev-vdW-DF2_prefactor_over_the_top_at_300_°C_per_s": "2.7e+12", "log10_rate_constant_per_s": {"rev-vdW-DF2": [-3.0, -0.3, 1.6], "r²SCAN+rVV10": [-3.3, -0.5, 1.4], "optB88-vdW": [-2.5, 0.1, 2.0], "RPBE": [-4.9, -1.9, 0.3], "range": [2.4, 2.0, 1.7], "range_without_RPBE": [0.8, 0.6, 0.6]}}, "backward": {"rev-vdW-DF2_zero_point_change_to_the_top_eV": -0.03, "rev-vdW-DF2_prefactor_over_the_top_at_300_°C_per_s": "1.1e+13", "log10_rate_constant_per_s": {"rev-vdW-DF2": [9.2, 9.9, 10.4], "r²SCAN+rVV10": [9.9, 10.4, 10.9], "optB88-vdW": [8.8, 9.6, 10.1], "RPBE": [8.4, 9.2, 9.8], "range": [1.5, 1.2, 1.1], "range_without_RPBE": [1.1, 0.8, 0.8]}}}, "in_rev-vdW-DF2": {"apart": {"IrF*": "Ir to 3 Ir", "Ir*": "Ir to 3 Ir; Ir to a spectator's N", "F*": "F to 1 Ir"}, "along_the_path": {"before": {"eV_against_the_top_on_the_structures_mesh": -1.36, "parting_Ir1–F2_Å": 1.87, "bonded": "Ir to 3 Ir"}, "top": {"eV_against_the_top_on_the_structures_mesh": 0.0, "parting_Ir1–F2_Å": 2.15, "bonded": "Ir to 3 Ir; F to 1 Ir"}, "after": {"eV_against_the_top_on_the_structures_mesh": -0.07, "parting_Ir1–F2_Å": 3.06, "bonded": "Ir to 3 Ir; F to 1 Ir"}}, "at_the_top": {"bonds_to_the_slab_Å": {"Ir1–Ir(s)": [2.42, 2.51, 2.61], "F2–Ir(s)": [2.31]}, "own_bonds_Å": {"Ir1–F2": 2.15}, "bader_charge_e": -0.3, "bader_charges_e": {"Ir1": 0.3, "F2": -0.6}, "work_function_eV": {"the_layer_alone": 5.93, "with_it": 5.79}, "wavenumbers_cm-1": "79i 56 92 152 165 318", "to_the_nearest_spectators_Å": ["Ir1–N(l) 3.32", "Ir1–N(l) 4.43", "Ir1–N(l) 4.48"], "structure_Å": "Ir1 0.00 0.00 1.91; F2 1.79 -1.15 2.18; Ir(s) 1.00 0.87 -0.11; Ir(s) -0.40 -1.54 -0.02; Ir(s) -1.66 0.79 0.06; Ir(s) 2.41 -1.48 -0.02; N(l) -0.36 -3.20 1.10; N(l) -1.72 3.99 1.06; N(l) 3.73 2.39 1.20"}}, "notes": ["Where a top lies below the reactants or the products, the barrier is only the rise to the higher of those."], "run_times": ["a search for a fragment's layers with the learned potential PET-MAD (116 atoms): 1,474 s on 16 vCPUs (AMD EPYC).", "anneals by molecular dynamics, and relaxations with a learned potential, and not DFT (100 atoms): 90 s on one shared H100.", "relaxations with a learned potential, and not DFT (100 atoms): 1 s on one shared H100.", "rev-vdW-DF2 relaxation of a slab in our DFT code, 4 runs (100 atoms): 60 to 94 s each on 16 vCPUs (AMD EPYC).", "rev-vdW-DF2 single point on a slab in our DFT code, with a search for lower electronic states, 3 runs (100 to 102 atoms): 98 to 1,130 s each on 16 vCPUs (AMD EPYC, Intel Xeon).", "a search for a fragment's poses with the learned potential PET-MAD (98 atoms): 135 s on 16 vCPUs (AMD EPYC).", "a search for a step's saddles with the learned potential PET-MAD, 2 runs (98 to 102 atoms): 898 to 1,189 s each on 16 vCPUs (AMD EPYC).", "a search for a fragment's poses among spectators with the learned potential PET-MAD (102 atoms): 228 s on 16 vCPUs (AMD EPYC).", "rev-vdW-DF2 search for a saddle and its ends in our DFT code, with the learned potential PET-MAD choosing the steps (102 atoms): 1,367 s on 16 vCPUs (AMD EPYC).", "r²SCAN+rVV10 single point on a slab in our DFT code, with a search for lower electronic states, 2 runs (100 to 102 atoms): 194 to 352 s each on 16 vCPUs (AMD EPYC, Intel Xeon).", "optB88-vdW single point on a slab in our DFT code, with a search for lower electronic states, 2 runs (100 to 102 atoms): 56 to 74 s each on 16 vCPUs (AMD EPYC).", "RPBE single point on a slab in our DFT code, with a search for lower electronic states, 2 runs (100 to 102 atoms): 61 to 306 s each on 16 vCPUs (AMD EPYC, Intel Xeon).", "rev-vdW-DF2 force constants of an adsorbate by finite differences in our DFT code (102 atoms): 401 s on 16 vCPUs (Intel Xeon)."]}